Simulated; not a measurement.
{"formula": "Li4NiPtO6", "space_group": "C2", "property": "orbital make-up of the electronic states", "method": {"name": "r²SCAN+U (U = 2.4 eV on Ni), with Löwdin's projections of the states", "program": "our DFT code", "known_error": "In our tests on eleven compounds of Cr to Ni, VASP's U, which acts on other orbitals than our DFT code's, gave the d states 1 to 9 points more of the valence edge, in one made the lowest empty state another band's, and moved the d states' centre up by up to 0.4 eV and the anion's p down by up to 0.6 in the five where those were compared, while another choice of orbitals often changes a share by 10 to 60% of itself."}, "notes": ["Our DFT code projects the states on free atoms' orbitals, made orthogonal by Löwdin's method, and our own script averages over energy, so counts and shares are approximate.", "A shell's centre is the mean energy of the middle 80% of its filled states, over all its element's atoms, and its marks are the means around their 10% and 90% points. Its count includes its share of the bonds, so a formally empty shell has one too.", "What a shell has below the lowest energy that is counted, as in the 2s bands of N, O and F, is left out, so its count can be short.", "Energies are from the valence-band top, and states are counted down to −12 eV. A shell may have gaps between its marks, so its centre is a mean and needn't be a level. Weight in a distant band can pull a mark far out, and the centre too.", "The U lowers the filled states of the shell that it acts on and raises the empty ones, so these figures depend on its size.", "The shares of the highest filled and the lowest empty state are means over any states that are degenerate with them. Those within 0.3 eV can differ, since a flatter band nearby can outweigh that state.", "The rest of the states lies in shells that aren't named, such as most elements' outer s, or in no orbital, as between the atoms. Most metals' empty p shells aren't projected on, so their neighbours' counts and shares take in part of that weight.", "These states are calculated without spin–orbit coupling, which would split Pt 5d.", "The remaining notes are on the crystal's structure and ground state.", "In a compound of low-spin Fe, Co or Ni without moments, the gap in r²SCAN+U can be too wide as well as too narrow."], "structure": {"cell": {"a": 5.012, "b": 8.697, "c": 4.994, "beta": 109.46}, "sites": [["Li", "2a", 0, 0, 0], ["Li", "2a", 0, 0.3281, 0], ["Li", "2a", 0, 0.6487, 0], ["Li", "2b", 0, 0.1609, 0.5], ["Ni", "2b", 0, 0.4935, 0.5], ["Pt", "2b", 0, 0.8268, 0.5], ["O", "4c", 0.2255, 0.6512, 0.7294], ["O", "4c", 0.237, 0.4898, 0.2749], ["O", "4c", 0.2631, 0.8404, 0.2716]], "relaxed_in": "r²SCAN+U (U = 2.4 eV on Ni)", "starting_structure": "a calculated one from the Open Quantum Materials Database"}, "values": {"filled_shells": {"Ni 3d": {"electrons_per_atom": 8.0, "centre_eV": -4.12, "lower_mark_eV": -6.2, "upper_mark_eV": -1.8}, "Pt 5d": {"electrons_per_atom": 7.6, "centre_eV": -3.83, "lower_mark_eV": -6.5, "upper_mark_eV": -0.4}, "O 2p": {"electrons_per_atom": 5.0, "centre_eV": -3.33, "lower_mark_eV": -6.2, "upper_mark_eV": -0.9}}, "shares_within_0.3_eV_of_the_valence_band_top_percent": {"O 2p": 61, "Pt 5d": 34, "Ni 3d": 3, "the rest": 2}, "shares_within_0.3_eV_of_the_conduction_band_bottom_percent": {"Ni 3d": 47, "O 2p": 43, "Pt 5d": 4, "the rest": 7}, "shares_of_the_highest_filled_state_percent": {"O 2p": 63, "Pt 5d": 32, "Ni 3d": 3, "the rest": 1}, "shares_of_the_lowest_empty_state_percent": {"Ni 3d": 51, "O 2p": 38, "Pt 5d": 3, "the rest": 9}}, "ground_state": {"method": "r²SCAN+U", "program": "our DFT code", "energy_above_hull_meV_per_atom": 0, "magnetic_order": "none"}, "run_times": {"this_property": ["Our DFT code, r²SCAN+U single point with density of states (12 atoms, 6×6×6 k-mesh, 2,352-point k-mesh for the density of states): 54 s on 16 vCPUs (Intel Xeon)."]}}